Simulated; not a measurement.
{"title": "A matched pair for the selective deposition of HfO₂: Hf(NEtMe)₄, with no inhibitor, on Cu(111) and on Al₂O₃", "precursor": "Hf(NEtMe)₄ [tetrakis(ethylmethylamido)hafnium]", "series": ["Selective deposition: each precursor, with no inhibitor, on two surfaces. The first is bare Cu(111), and the second is amorphous Al₂O₃ with 7.2 OH per nm²", "Selective deposition: Hf(NEtMe)₄ [tetrakis(ethylmethylamido)hafnium], with no inhibitor, on two surfaces. The first is bare Cu(111), and the second is each member in turn"], "method": "Plane-wave PAW DFT, on periodic slabs. Learned potentials quenched any glass and proposed the poses and paths, and r²SCAN+rVV10 refined the lowest, so it gives the structures, bond lengths and charges. The other functionals' energies are single points on those structures, with hybrids only where the slab has a gap. A lower pose or path may exist, and only a few sorts of first reaction were searched.", "known_errors": "Such calculations failed our test of whether they predict a measured selectivity. A kinetic rule, which we fixed beforehand, turned their energies into a call of growth on one surface, on the other, or with no selectivity. It was right for 22 of 50 published cases (44%), where always saying “no selectivity” is right for 25. Of the 25 selective cases it got 6 and had 3 backwards, and it called 9 of the other 25 selective. Where all the functionals agreed it was right for 19 of 38. On 24 further cases it got 11, as does that same guess. This tests the slabs, the energies and that rule together, and says nothing of any one energy's accuracy. The simpler comparisons of rates that are given here weren't tested themselves, and neither they nor the methods' agreement should be read as a forecast of whether or where a film grows. Each surface is one small, ideal patch, which is taken to stay as it is. A rate is that of the most reactive site that was found, however scarce, so a face with few such sites can seem as reactive as one with many. Steps, grain boundaries, dirt, later reactions, the precursor's decomposition in the gas and the growth of nuclei are left out, so a ratio of first steps' rates isn't a film's selectivity. This method's transition states missed our check against measurements: r²SCAN+rVV10 put 18 of 19, mostly of small molecules on silicon and metals, lower against the gas than experiments do, and was off by 0.38 eV on average (76% of their mean size, or 3.7 decades in a rate at 250 °C), and rev-vdW-DF2 by 0.30 eV (59%). A second check judged r²SCAN+rVV10's mean errors by pass marks that we fixed beforehand. Its measurements are mostly of small molecules, and its desorptions mostly of weakly bound ones, near 200 K. The 55 free-energy barriers to desorption from metals were 22% off, mostly too high, which passes, but is no better than guessing one value for all (rev-vdW-DF2 was 30% off, mostly too low, and misses). Without Au and Ag r²SCAN+rVV10's error is 32%, which would miss. The 31 on bare oxides and graphite were 18% off, which passes (rev-vdW-DF2 was 29% off, and misses). The 20 prefactors of desorption were 1.5 decades off, mostly too high, which only just passes, but is no better than guessing one value for all. The 16 free-energy barriers to a first reaction on metals were 26% off, mostly too low, which misses (rev-vdW-DF2 was 26% off, mostly too low, and misses). The 14 free-energy barriers to a layer's decomposition on metals were 51% off, mostly too high, which misses, and is no better than guessing one value for all (rev-vdW-DF2 was 50% off, and misses). The worst was four times too high, in a perfect layer that left its fragments no free site, and 3 more layers gave no value. The 10 chances that a precursor reacts at a collision were 4.2 decades off, too high in 8, which misses, and is no better than guessing one value for all (rev-vdW-DF2 was 4.0 decades off, too high in 8, and misses). About half of those references are our estimates from the dose that saturates a face, whereas the calculation is for its best site. The 12 chances that H₂ or CH₄ reacts at a collision with a metal were 1.6 decades off, too high in 12, which passes (rev-vdW-DF2 was 1.0 decades off, too high in 10, and passes). The 43 full layers' densities were 27% off, which misses. On metals the outcome was right for 42 of 43 molecules that react on heating, and 18 of 27 that leave whole, which misses. Another 5 of its slowest cases hadn't ended. No rate was checked for a precursor of Mo, Ru or Hf, on a native oxide, or for any precursor on a layer. The Al₂O₃ slab isn't in its lowest form. The values here count from the slab as it was prepared, unless they say otherwise.", "definitions": "Energies are electronic ones, in eV, with no zero-point term. A binding energy, a top and a reaction energy count from the surface and the molecule apart, and are negative where they lie lower. A reaction's top is its highest saddle, or what stands in for one, and its products may lie higher still. Its barrier is that top above the whole molecule's bound state, as it's given. No barrier was searched between that state and the gas or a path's start, so the desorption barrier is taken as the binding's size. A reaction's values are those of the site where its path was followed, and its product may lie lower at another. A table of the fastest reaction's rates takes each method's own fastest at each temperature. A star marks what is bound to the surface, and ·H a molecule or ligand that has taken up a hydrogen.", "rates": {"about": "Rates are by transition-state theory, from each named method's energies on r²SCAN+rVV10's structures, with a value for each temperature. The spread is the range of the methods' logarithms. rev-vdW-DF2 and optB88-vdW are close kin, so their agreement shows little. Gases are ideal, with their translation, rigid rotation, symmetry number and spin. Calculated vibrations are r²SCAN+rVV10's harmonic ones, of the whole molecule and of the surface's light atoms that it engages. A small imaginary one counts as real, and any under 50 cm⁻¹ is raised to that. Estimated vibrations come from a rule of ours, which turns a gas's rigid motions into soft vibrations and is fitted to calculated ones, so their prefactors are only typical ones. On 919 calculated states, most of them outside that fit, it misses the free energy's thermal part by 12% on average (about 13-fold in a rate at 280 °C), and by far more with bulky ligands, so it's shifted to match a like calculated state where there is one. Every site is taken to cover 0.2 nm², to match the calculated one, to ignore its neighbours and to trap each molecule that strikes it while it's empty. Desorption follows from that by detailed balance. “At once” marks a constant over kT/h, about 10¹³ s⁻¹, where this theory fails and no spread is given. A reaction's rate is how fast an unreacted site is converted for good, if that were its only reaction. A product can fall back until its by-product leaves, or until a further step uses it up, which is assumed to take a second. Only the time that a site spends unreacted is counted, so a rate can exceed that step's. A reaction with no barrier, whose product lies below the bound molecule, is taken straight from the gas, with no wait as that molecule, so its rate is an upper limit. An H atom that splits off an arriving molecule on a metal is assumed not to return. The rate includes the wait for a molecule, so it can't exceed the collisions, and methods that all reach that limit may still differ on the barrier. Tunnelling, other conformers and a weakly bound molecule's free gliding are left out, so the spread isn't the whole error. These are single steps on an ideal face, and not rates of growth.", "celsius": [150, 250, 350], "pressures_Pa": {"precursor": 10}}, "surfaces": {"Cu(111)": {"is": "bare Cu(111)", "work_function_eV": {"r²SCAN+rVV10": 4.94}}, "Al₂O₃": {"is": "amorphous Al₂O₃ with 7.2 OH per nm²", "note": "This is one patch of 1.1 nm² of one glass, whose sites differ from each other and from other patches'.", "slab's_band_edges_from_the_vacuum_eV": {"r²SCAN+rVV10": {"highest_filled": -6.72, "lowest_empty": -2.13}, "HSE06-D3(BJ)": {"highest_filled": -7.6, "lowest_empty": -1.92}}}}, "precursor_on_the_clean_surfaces": {"Cu(111)": {"cell": "1.48 nm², 108 atoms before the gas, 3×3 k-points and 510 eV", "whole_molecule": {"held_by": "3 bonds between its Hf and the face's Cu and 2 bonds between its N and the face's Cu", "shortest_distances_Å": {"its Hf to the face's Cu": 3.02, "its N to the face's Cu": 2.22}, "its_most_stretched_bond": "Hf–N, by 4%", "bader_charge_of_the_bound_molecule_e": 0.11, "binding_energy_eV": {"r²SCAN+rVV10": -1.93, "rev-vdW-DF2": -1.32, "optB88-vdW": -1.54, "spread": "0.61 eV (32%)"}, "vibrations": "calculated", "desorption": {"log10_prefactor_per_second_at_250_C": 21.7, "log10_rate_constant_per_second": {"r²SCAN+rVV10": [-0.3, 3.9, 6.7], "rev-vdW-DF2": [6.9, 9.7, 11.6], "optB88-vdW": [4.3, 7.7, 9.9], "spread": [7.2, 5.8, 4.9]}}}, "fastest_reaction_by_r²SCAN+rVV10_at_250_C": {"equation": "Hf(NEtMe)₄ → C₁₂H₃₁HfN₄* + H*, by C–H scission", "doubts": ["Some of these results are doubtful; see the notes after them."], "sort": "scission of one of its C–H bonds", "lengths_at_its_top_Å": {"C–H, parting": 1.64}, "bader_charge_of_the_gas's_atoms_at_its_end_e": 0.3, "barrier_eV": {"r²SCAN+rVV10": 0.6, "rev-vdW-DF2": 0.56, "optB88-vdW": 0.61, "spread": "0.05 eV (8%)"}, "top_eV": {"r²SCAN+rVV10": -1.33, "rev-vdW-DF2": -0.76, "optB88-vdW": -0.93, "spread": "0.57 eV (43%)"}, "reaction_energy_eV": {"r²SCAN+rVV10": -1.64, "rev-vdW-DF2": -1.05, "optB88-vdW": -1.23, "spread": "0.59 eV (36%)"}, "vibrations": "calculated and estimated", "log10_prefactor_per_second_at_250_C": 13.6, "notes_on_the_results": {"doubts": ["By r²SCAN+rVV10 at 250 °C its H could return within a second, so its rate holds only if that H is carried off."]}}, "log10_rate_of_the_fastest_reaction_per_site_per_second": {"r²SCAN+rVV10": [4.1, 4.1, 4.0], "rev-vdW-DF2": [4.1, 3.6, 2.6], "optB88-vdW": [4.1, 4.0, 3.7], "spread": [0.0, 0.5, 1.4]}, "other_reactions": [{"equation": "Hf(NEtMe)₄ → Hf(NEtMe)₃* + NEtMe*", "doubts": ["Some of these results are doubtful; see the notes after them."], "r²SCAN+rVV10": {"top_eV": -1.52, "reaction_energy_eV": -2.09}, "notes_on_the_results": {"doubts": ["At 250 °C its product mostly falls back.", "Its reaction energy is that of a lower form of the product, to which no way was calculated."]}}]}, "Al₂O₃": {"cell": "2.22 nm², 222 atoms before the gas, 1×1 k-points and 540 eV", "whole_molecule": {"held_by": "1 bond between its N and the face's Al, 1 bond between its Hf and the face's O and 2 hydrogen bonds between its N and the face's H", "shortest_distances_Å": {"its N to the face's Al": 1.96, "its Hf to the face's O": 2.57, "its N to the face's H": 2.11}, "its_most_stretched_bond": "Hf–N, by 11%", "bader_charge_of_the_bound_molecule_e": 0.04, "binding_energy_eV": {"r²SCAN+rVV10": -1.91, "rev-vdW-DF2": -1.59, "optB88-vdW": -2.0, "HSE06-D3(BJ)": -1.91, "ωB97M-V": -2.08, "spread": "0.49 eV (26%)"}, "vibrations": "calculated", "desorption": {"log10_prefactor_per_second_at_250_C": 23.1, "log10_rate_constant_per_second": {"r²SCAN+rVV10": [2.4, 6.3, 9.0], "rev-vdW-DF2": [6.2, 9.4, 11.6], "optB88-vdW": [1.2, 5.4, 8.2], "HSE06-D3(BJ)": [2.3, 6.3, 9.0], "ωB97M-V": [0.4, 4.7, 7.7], "spread": [5.8, 4.7, 3.9]}}}, "fastest_reaction_by_r²SCAN+rVV10_at_250_C": {"equation": "O–H* + Hf(NEtMe)₄ → O–Hf(NEtMe)₃* + HNEtMe", "doubts": ["Some of these results are doubtful; see the notes after them."], "sort": "exchange of its NEtMe with the face's O–H", "reaction_energy_with_the_by_product_in_the_gas_eV": {"r²SCAN+rVV10": -1.87, "rev-vdW-DF2": -1.66, "optB88-vdW": -1.89, "HSE06-D3(BJ)": -1.99, "ωB97M-V": -1.92, "spread": "0.33 eV (18%)"}, "desorption_barrier_of_the_by_product_eV": {"r²SCAN+rVV10": 0.11, "rev-vdW-DF2": 0.05, "optB88-vdW": 0.17, "HSE06-D3(BJ)": 0.05, "ωB97M-V": 0.12, "spread": "0.12 eV (109%)"}, "vibrations": "calculated and estimated", "notes_on_the_results": {"doubts": ["No barrier was found on the path to its product, so its rate is an upper limit."]}}, "log10_rate_of_the_fastest_reaction_per_site_per_second": {"r²SCAN+rVV10": [4.1, 4.1, 4.0], "rev-vdW-DF2": [4.1, 4.1, 4.0], "optB88-vdW": [4.1, 4.1, 4.0], "HSE06-D3(BJ)": [4.1, 4.1, 4.0], "ωB97M-V": [4.1, 4.1, 4.0], "spread": [0.0, 0.0, 0.0]}, "other_reactions": [{"equation": "Hf(NEtMe)₄ → HfC₁₂H₃₂N₄(H)*, with what it took from the face in brackets", "r²SCAN+rVV10": {"reaction_energy_eV": -2.46}, "notes_on_the_results": {"doubts": ["No barrier was found."]}}, {"equation": "Hf(NEtMe)₄ → Hf(NEtMe)₃* + NEtMe*", "doubts": ["Some of these results are doubtful; see the notes after them."], "r²SCAN+rVV10": {"top_eV": -0.67, "reaction_energy_eV": -1.42}, "notes_on_the_results": {"doubts": ["At 250 °C its product mostly falls back.", "Its reaction energy is that of a lower form of the product, to which no way was calculated."]}}]}}, "comparison": {"about": "These are calculated steps on ideal slabs, and no forecast of whether or where a film grows, even where the methods agree. A rule that we built on such steps called 22 of 50 published cases of selective deposition rightly (44%), where always saying “no selectivity” gets 25. What follows comes from the same states as the rates above. The precursor's uptake is how often an empty site gains it for at least a second. Where the bound molecule stays that long, every collision is assumed to count, less any that a calculated saddle before that state turns back. Otherwise it's the collisions times the chance of its likeliest reaction that leaves its central atom there. It has a range where a product can fall back or carry that atom off, or where the whole molecule, if it ignored its neighbours, would fill most sites but leaves within a second, as the further step that uses that state up takes a second or no time. Where r²SCAN+rVV10 has a by-product leave within that second, its calculated exit is the further step, and gives no range.", "log10_of_the_precursor's_uptake_on_Cu(111)_over_that_on_Al₂O₃": {"r²SCAN+rVV10": [0.0, 0.0, 0.0], "rev-vdW-DF2": [0.0, -0.4, -1.5], "optB88-vdW": [0.0, 0.0, -0.3], "spread": [0.0, 0.4, 1.5]}, "at_250_C": "By r²SCAN+rVV10, on Cu(111) the precursor is taken up by reacting (Hf(NEtMe)₄ → C₁₂H₃₁HfN₄* + H*, by C–H scission), at about 10^4 s⁻¹. On Cu(111) that holds only if the H that it loses doesn't return. On Al₂O₃ the precursor is taken up by reacting (O–H* + Hf(NEtMe)₄ → O–Hf(NEtMe)₃* + HNEtMe), at about 10^4 s⁻¹. On Al₂O₃ DFT didn't search for a barrier on the way to that path's start, so the rate may be too high. Its calculated uptake is within tenfold on the two by all 3 methods. It's over 1 s⁻¹ on both by all 3 methods."}, "run_times": {"about": "Measured hours of all the calculations that this pair draws on, most of which other records share. A card is a GPU.", "programs": ["dft", "dft", "PET-MAD-S 1.6.0", "dft-python", "simple-dftd3 1.7"], "r²SCAN+rVV10": {"core_hours": 1282.66}, "rev-vdW-DF2": {"core_hours": 62.4}, "optB88-vdW": {"core_hours": 57.22}, "HSE06-D3(BJ)": {"core_hours": 3.05, "card_hours": 0.08}, "ωB97M-V": {"core_hours": 18.81, "card_hours": 0.31}, "searches, and other runs": {"core_hours": 430.63, "card_hours": 0.17}}}